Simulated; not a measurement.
{"title": "On ScF₃(100) at its fivefold site, SiCl₄ hands one Cl to one Sc atom, and leaves with one of the surface's halogen atoms", "sort": "barrier of a ligand exchange", "process": "A model of a step in thermal atomic layer etching. Materials and reagents are varied systematically, so this pair needn't be a known or workable etch.", "equation": "F* + SiCl₄ → Cl* + SiFCl₃", "notation": "A star marks what is bound to the surface. Each gas is the one written molecule, though some would condense or form dimers, as those of Al and Ga do strongly.", "surface": "ScF₃(100) at its fivefold site. The reacting atom is one of the top Sc atoms, chosen for its low coordination. It starts with 5 F as neighbours, of which no F is terminal. Only paths that hand the ligand to that atom were searched.", "series": [{"series": "On fluorides and fluorinated surfaces, SiCl₄ hands one Cl to a metal atom, and leaves with one of the surface's halogen atoms", "what_changes": "the surface", "here": "ScF₃(100) at its fivefold site"}, {"series": "On ScF₃(100) at its fivefold site, a reagent hands one Cl to one Sc atom, and leaves with one of the surface's halogen atoms", "what_changes": "the reagent", "here": "SiCl₄"}, {"series": "On ScF₃(100) at its fivefold site, MCl₄ hands one Cl to one Sc atom, and leaves with one of the surface's halogen atoms", "what_changes": "the central atom M", "here": "Si"}, {"series": "On ScF₃(100) at its fivefold site, a compound of Si hands one Cl to one Sc atom, and leaves with one of the surface's halogen atoms", "what_changes": "the ligands that stay", "here": "SiCl₄"}, {"series": "On ScF₃(100) at its fivefold site, SiCl₄ hands one Cl after another to one Sc atom", "what_changes": "the number that the atom has already", "here": 0}, {"series": "On ScF₃(100) at its fivefold site, SiL₄ hands one L to one Sc atom, and leaves with one of the surface's halogen atoms", "what_changes": "the ligand L", "here": "Cl"}], "method": {"slab": "The slab was cut from the crystal, at r²SCAN+rVV10's lattice, as a stoichiometric and nonpolar one whose ending the learned potential PET-MAD chose. Both its sides were relaxed in r²SCAN+rVV10 before its lowest atoms were held. For this record DFT relaxed all but the 35 held atoms of the slab's 120 (Sc₃₀F₉₀), in a periodic cell of 12.72 by 12.72 Å at 90° (1.62 nm²) that is 27.5 Å high.", "dft": "Plane-wave PAW DFT, with a cutoff of 570 eV (around which the plane waves fade out), the Γ point alone, Gaussian smearing of 0.02 eV and a dipole correction. Each gas is one molecule in a box, at the same cutoff. Structures were converged on r²SCAN+rVV10's own forces, to 0.03 eV/Å unless a doubt says otherwise, by our optimiser, in which a learned potential only chooses the next point. Each energy is then a single point with a search for lower electronic states, magnetic ones included. The values in HSE06-D3(BJ), rev-vdW-DF2, RPBE and ωB97M-V are such single points on r²SCAN+rVV10's structures, and not those methods' own minima or saddles. RPBE has no dispersion term, so can put a state that dispersion binds, as it does a large adsorbed molecule, far too high.", "search": "Paths were searched with the potential PET-MAD (PET-MAD-S 1.6, learned from r²SCAN without spin), with D3(BJ) added. From 64 choices of reacting atoms it relaxed 224 poses with the bonds half made, tried to climb from 36 of them to saddles, and drove the bonds from 20 other starts, and found 41 paths, repeats included. The choices were of these sorts: Si goes to a bridging F of the same Sc atom; Si goes to a terminal F that isn't bonded to that Sc atom. 5 of the lowest paths were then tried in DFT. The record gives one that runs downhill from the gas if there is one, and otherwise the lowest, preferring those without side reactions. Each saddle has a negative curvature in DFT, and was followed down on both sides. A lower path, or another reaction altogether, may exist. Any barrier between the gas and the path's start wasn't searched for in DFT. Where a path's products lie above its saddle, it was ranked mostly by their energy in the potential. The potential also searched for deeper bound states, from about 30 starts in which the ligand had already passed.", "zero_point_terms": "They are harmonic, from the vibrations of 17 atoms at and around the reacting bonds, with all the others held.", "warnings": "The optimiser's points go through the program's interface for dynamics, which can warn of a trajectory's energy whenever the search jumps to an unrelated structure. A real change of electronic state at a given structure shows against its single point, and is then listed as a doubt."}, "known_errors": ["This sort missed our check against the temperatures at which chlorosilanes begin to exchange Cl for F on fluoride powders, which tests only an order. Over 14 cases, the path's highest point over the free reagent in r²SCAN+rVV10 put 16 of 22 like pairs (73%) in the measured order, where the mark was 75% and chance gives 50%. No other reagent or sort of surface was tested. Si(CH₃)₄, which doesn't react, lay above SiCl₄ on 5 of the 5 fluorides that have both values, where the mark was 5 of 6. No single step's measured barrier was found.", "A search with twice the effort and another seed led DFT to a highest saddle or a product over 0.1 eV lower in 8 of 28 repeated cases (by up to 1.19 eV), and to another sort of outcome in 3. On bare oxides alone, it found a lower one in 4 of 7. A finer k-mesh changed 14 cases' energies by 0.003 eV on average (0.4% of their mean size), and by at most 0.01.", "Molecules and crystals passed our check of the changes between like cases, against measured or tabulated enthalpies, which include the vibrations that these energies lack. r²SCAN+rVV10's mean errors, with their shares of the enthalpies' mean size, were 0.17 eV (5%) for 19 sublimations of halides, 0.10 eV (9%) for 13 gaseous dimers and adducts, 0.31 eV (33%) for 9 gas reactions that each exchange two to four F for Cl (half of it from InF₃ alone) and 0.33 eV (35%) for 4 reactions that form gaseous acetylacetonates. In the first two groups its values mostly lie above the enthalpies. On r²SCAN+rVV10's structures the four shares were 4, 8, 50 and 52% in HSE06-D3(BJ); 11, 10, 39 and 46% in rev-vdW-DF2; 43, 42, 41 and 53% in RPBE; 4, 5, 35 and 24% in ωB97M-V.", "Energies are electronic ones, extrapolated to no smearing, with no zero-point, thermal or entropy terms and no spin–orbit coupling. They hold for this slab and coverage, and the slab's size wasn't varied for this case."], "reacting_bonds": {"site_and_mechanism": "Si goes to a terminal F that isn't bonded to that Sc atom", "bonds_to_form": ["Cl125–Sc23", "Si121–F115"], "bonds_to_break": ["Si121–Cl125"], "bonds_free_to_break_or_stay": ["F115–Sc30"]}, "outcome": "Two saddles were found on the path. This path's largest rise is from the path's end to the products apart. Off this path, a larger rise is the leaving molecule's desorption (with any later settling of the surface), after the exchange, from the most strongly bound state that a separate search found.", "values": [{"quantity": "barrier", "definition": "The energy of saddle 1 less that of the path's start. It's the path's largest rise from a minimum to a later saddle. Each method takes its own largest such value, among the sound states that it calculated, so in RPBE it's from the path's start to saddle 2.", "eV": {"r²SCAN+rVV10": 0.3, "HSE06-D3(BJ)": 0.36, "rev-vdW-DF2": 0.35, "RPBE": 0.73, "ωB97M-V": 0.26}, "agreement": "The slab's 4 methods with dispersion span 0.10 eV, or 33% of r²SCAN+rVV10's value.", "zero_point_term_to_add_eV": {"r²SCAN+rVV10": 0.0}}, {"quantity": "saddle's energy from the gas", "definition": "The energy of saddle 1 less that of the reactants apart. It's negative where the saddle lies below the gas's level. Each method takes its own largest such value, among the sound states that it calculated, so in RPBE it's from the reactants apart to saddle 2.", "eV": {"r²SCAN+rVV10": -0.37, "HSE06-D3(BJ)": -0.32, "rev-vdW-DF2": -0.17, "RPBE": 0.96, "ωB97M-V": -0.4}, "agreement": "The slab's 4 methods with dispersion agree on the sign, and span 0.23 eV, or 62% of r²SCAN+rVV10's value. RPBE, without dispersion, has the opposite sign to r²SCAN+rVV10.", "zero_point_term_to_add_eV": {"r²SCAN+rVV10": 0.02}}, {"quantity": "reverse barrier", "definition": "The energy of saddle 1 less that of the path's end. It's the largest such rise on the way back from the path's end. Each method takes its own largest such value, among the sound states that it calculated, so in RPBE it's from the path's end to saddle 2.", "eV": {"r²SCAN+rVV10": 0.49, "HSE06-D3(BJ)": 0.46, "rev-vdW-DF2": 0.4, "RPBE": 0.54, "ωB97M-V": 0.48}, "agreement": "The slab's 4 methods with dispersion span 0.09 eV, or 18% of r²SCAN+rVV10's value.", "zero_point_term_to_add_eV": {"r²SCAN+rVV10": -0.02}}, {"quantity": "largest rise", "definition": "Each method's own largest rise from one state to a later one, between the reactants and the products, among the path's states that it calculated. In r²SCAN+rVV10 it's from the path's end to the products apart.", "eV": {"r²SCAN+rVV10": 0.37, "HSE06-D3(BJ)": 0.39, "rev-vdW-DF2": 0.35, "RPBE": 0.96, "ωB97M-V": 0.34}, "agreement": "The slab's 4 methods with dispersion span 0.05 eV, or 14% of r²SCAN+rVV10's value.", "zero_point_term_to_add_eV": {"r²SCAN+rVV10": -0.02}}, {"quantity": "adsorption energy", "definition": "The energy of the path's start less that of the reactants apart. It's negative where the gas binds, before it reacts. Only places near the reacting sites were searched.", "eV": {"r²SCAN+rVV10": -0.67, "HSE06-D3(BJ)": -0.68, "rev-vdW-DF2": -0.51, "RPBE": 0.23, "ωB97M-V": -0.67}, "agreement": "The slab's 4 methods with dispersion agree on the sign, and span 0.17 eV, or 25% of r²SCAN+rVV10's value. RPBE, without dispersion, has the opposite sign to r²SCAN+rVV10.", "zero_point_term_to_add_eV": {"r²SCAN+rVV10": 0.02}}, {"quantity": "reaction energy", "definition": "The energy of the products apart less that of the reactants apart. It's negative where the step releases energy. The surface after was relaxed from this path's end, and may not be in its lowest form.", "eV": {"r²SCAN+rVV10": -0.5, "HSE06-D3(BJ)": -0.39, "rev-vdW-DF2": -0.35, "RPBE": -0.14, "ωB97M-V": -0.54}, "agreement": "The slab's 4 methods with dispersion agree on the sign, and span 0.19 eV, or 38% of r²SCAN+rVV10's value. RPBE, without dispersion, has the same sign as r²SCAN+rVV10.", "zero_point_term_to_add_eV": {"r²SCAN+rVV10": 0.02}}, {"quantity": "reaction energy before anything leaves", "definition": "The energy of the path's end less that of the reactants apart.", "eV": {"r²SCAN+rVV10": -0.87, "HSE06-D3(BJ)": -0.78, "rev-vdW-DF2": -0.56, "RPBE": 0.42, "ωB97M-V": -0.88}, "agreement": "The slab's 4 methods with dispersion agree on the sign, and span 0.32 eV, or 37% of r²SCAN+rVV10's value. RPBE, without dispersion, has the opposite sign to r²SCAN+rVV10.", "zero_point_term_to_add_eV": {"r²SCAN+rVV10": 0.04}}, {"quantity": "desorption energy of what leaves", "definition": "The energy of the products apart less that of the path's end. It includes the surface's relaxation afterwards, and no barrier to it was searched for.", "eV": {"r²SCAN+rVV10": 0.37, "HSE06-D3(BJ)": 0.39, "rev-vdW-DF2": 0.21, "RPBE": -0.56, "ωB97M-V": 0.34}, "agreement": "The slab's 4 methods with dispersion agree on the sign, and span 0.18 eV, or 49% of r²SCAN+rVV10's value. RPBE, without dispersion, has the opposite sign to r²SCAN+rVV10.", "zero_point_term_to_add_eV": {"r²SCAN+rVV10": -0.02}}, {"quantity": "energy of the deepest bound state that a separate search found", "definition": "From the reactants apart. The potential proposed it, and DFT relaxed it. The way into it wasn't calculated. In it the exchange is done, and the molecule that is to leave is still adsorbed. It has the bonds Sc23–Cl125 2.67, Sc25–F115 2.19, Sc30–Cl125 2.52, F115–Si121 1.62, Si121–Cl122 1.99, Si121–Cl123 2.00 and Si121–Cl124 2.00 Å.", "eV": {"r²SCAN+rVV10": -1.34, "HSE06-D3(BJ)": -1.24, "rev-vdW-DF2": -1.04, "RPBE": -0.27, "ωB97M-V": -1.39}, "agreement": "The slab's 4 methods with dispersion agree on the sign, and span 0.35 eV, or 26% of r²SCAN+rVV10's value. RPBE, without dispersion, has the same sign as r²SCAN+rVV10."}, {"quantity": "rise from that state", "definition": "The energy of the leaving gas and the surface after the step, less that state's. It is the leaving molecule's desorption (with any later settling of the surface), after the exchange, from the most strongly bound state that a separate search found. It matters only if the molecule reaches that state. The other values count from the path's own states.", "eV": {"r²SCAN+rVV10": 0.84, "HSE06-D3(BJ)": 0.85, "rev-vdW-DF2": 0.69, "RPBE": 0.13, "ωB97M-V": 0.85}, "agreement": "The slab's 4 methods with dispersion span 0.16 eV, or 19% of r²SCAN+rVV10's value."}], "rate_constants": {"about": "log₁₀ of rates in s⁻¹ over one saddle at one site, by harmonic transition-state theory. Each takes its method's energies, and r²SCAN+rVV10's quantum vibrations of the atoms that the zero-point terms cover, with those under 50 cm⁻¹ raised to that. The spread is that of the methods with dispersion. It isn't the whole error, since tunnelling, other paths, anharmonic motion and the other atoms' entropy are left out. None is given where a barrier is too low for the theory, or from a molecule that the method binds by under 3kT. They haven't been checked against measurements, and aren't rates of growth or etching.", "tables": [{"of": "From the gas over saddle 1. It's for a free site and an ideal gas at 1 Torr, and holds while adsorbed molecules mostly desorb again. None is given where they would mostly fill the site. In RPBE another of the path's rises is larger, so there the step can be slower than this.", "rates": [{"celsius": 150, "log10_per_second": {"r²SCAN+rVV10": 4.0, "HSE06-D3(BJ)": 3.4, "rev-vdW-DF2": 1.6, "RPBE": -9.5, "ωB97M-V": 4.4}, "spread_in_decades": 2.8}, {"celsius": 250, "log10_per_second": {"r²SCAN+rVV10": 3.3, "HSE06-D3(BJ)": 2.9, "rev-vdW-DF2": 1.3, "RPBE": -7.6, "ωB97M-V": 3.6}, "spread_in_decades": 2.3}, {"celsius": 350, "log10_per_second": {"r²SCAN+rVV10": 2.9, "HSE06-D3(BJ)": 2.5, "rev-vdW-DF2": 1.2, "RPBE": -6.3, "ωB97M-V": 3.1}, "spread_in_decades": 1.9}]}, {"of": "From the path's start over saddle 1. The molecule can desorb instead, so this doesn't rank gases by how readily they react.", "rates": [{"celsius": 150, "log10_per_second": {"r²SCAN+rVV10": 8.1, "HSE06-D3(BJ)": 7.3, "rev-vdW-DF2": 7.5, "RPBE": null, "ωB97M-V": 8.5}, "spread_in_decades": 1.2}, {"celsius": 250, "log10_per_second": {"r²SCAN+rVV10": 8.7, "HSE06-D3(BJ)": 8.1, "rev-vdW-DF2": 8.3, "RPBE": null, "ωB97M-V": 9.1}, "spread_in_decades": 1.0}, {"celsius": 350, "log10_per_second": {"r²SCAN+rVV10": 9.2, "HSE06-D3(BJ)": 8.7, "rev-vdW-DF2": 8.8, "RPBE": null, "ωB97M-V": 9.5}, "spread_in_decades": 0.8}]}, {"of": "Backwards from the path's end over saddle 1. The molecule can desorb instead, so this doesn't rank gases by how readily they react.", "rates": [{"celsius": 150, "log10_per_second": {"r²SCAN+rVV10": 6.5, "HSE06-D3(BJ)": 7.0, "rev-vdW-DF2": 7.7, "RPBE": null, "ωB97M-V": 6.7}, "spread_in_decades": 1.2}, {"celsius": 250, "log10_per_second": {"r²SCAN+rVV10": 7.6, "HSE06-D3(BJ)": 8.0, "rev-vdW-DF2": 8.6, "RPBE": null, "ωB97M-V": 7.8}, "spread_in_decades": 1.0}, {"celsius": 350, "log10_per_second": {"r²SCAN+rVV10": 8.4, "HSE06-D3(BJ)": 8.7, "rev-vdW-DF2": 9.2, "RPBE": null, "ωB97M-V": 8.5}, "spread_in_decades": 0.8}]}]}, "notes": ["Where two minima follow each other on the path, the saddle between them wasn't located. They can differ in conformation or in bonding."], "states": {"about": "All of these are r²SCAN+rVV10's, unless a key names another method. An atom's number is its place in the cell, and a bonded neighbour is any atom within about 1.3 times the sum of the covalent radii, which at a saddle can be a mere contact. Energies count from the surface before the step, with any arriving gas far away. An imaginary wavenumber is from DFT's curvature along a direction that the optimiser's model gave, so its size is a lower limit. A slab's gap and edges are those of the whole thin slab at its k-points, surface states and underside included, so they aren't the material's own. Where a molecule has no bound empty level, its LUMO is a state of its box. The dipole is the whole cell's, and is positive where its positive end is on top.", "in_order": [{"state": "the surface before the step", "is": "a minimum", "lengths_Å": {"F115–Sc30": 1.83}, "bonded_neighbours_Å": {"Sc23": "F70 1.92, F97 1.98, F98 1.99, F99 1.99, F92 1.99", "Sc30": "F115 1.83, F93 2.07, F106 2.07, F110 2.07, F92 2.07, F90 2.15", "F115": "Sc30 1.83"}, "bader_charges_e": {"Sc23": 2.27, "Sc30": 2.25, "F115": -0.69}, "gap_eV": {"r²SCAN+rVV10": 5.96, "HSE06-D3(BJ)": 7.66}, "band_edges_from_the_vacuum_eV": {"r²SCAN+rVV10": {"highest_filled": -10.08, "lowest_empty": -4.12}, "HSE06-D3(BJ)": {"highest_filled": -11.18, "lowest_empty": -3.52}}, "dipole_e_Å": 0.01}, {"state": "the arriving gas", "is": "a molecule of SiCl₄", "lengths_Å": {"Si121–Cl125": 2.02}, "bonded_neighbours_Å": {"Si121": "Cl125 2.02, Cl122 2.02, Cl123 2.02, Cl124 2.02", "Cl125": "Si121 2.02"}, "bader_charges_e": {"Si121": 3.03, "Cl125": -0.76}, "homo_lumo_gap_eV": {"r²SCAN+rVV10": 7.08, "HSE06-D3(BJ)": 7.89}}, {"state": "the path's start", "is": "a minimum", "energy_eV": -0.67, "lengths_Å": {"Cl125–Sc23": 4.47, "Si121–F115": 4.07, "Si121–Cl125": 2.01, "F115–Sc30": 1.83}, "bonded_neighbours_Å": {"Sc23": "F70 1.92, F98 1.99, F92 1.99, F99 1.99, F97 1.99", "Sc30": "F115 1.83, F110 2.05, F106 2.07, F93 2.07, F92 2.08, F90 2.14", "F115": "Sc30 1.83", "Si121": "Cl124 2.01, Cl125 2.01, Cl123 2.01, Cl122 2.08", "Cl125": "Si121 2.01"}, "bader_charges_e": {"Sc23": 2.27, "Sc30": 2.25, "F115": -0.7, "Si121": 3.03, "Cl125": -0.74, "sum over the atoms from the gas": 0.07}, "gap_eV": {"r²SCAN+rVV10": 5.1, "HSE06-D3(BJ)": 6.4}, "dipole_e_Å": 0.44, "other_bonds_since_the_reactants": "Sc29–Cl122 formed"}, {"state": "saddle 1", "is": "a saddle", "energy_eV": -0.37, "lengths_Å": {"Cl125–Sc23": 2.92, "Si121–F115": 2.28, "Si121–Cl125": 2.09, "F115–Sc30": 1.91}, "angles_deg": {"Si121–Cl125–Sc23": 136, "Cl125–Si121–F115": 80, "Sc30–F115–Si121": 155}, "imaginary_wavenumber_per_cm": 102, "bonded_neighbours_Å": {"Sc23": "F70 1.94, F97 1.98, F99 2.00, F98 2.00, F92 2.01, Cl125 2.92", "Sc30": "F115 1.91, F110 2.04, F92 2.04, F106 2.06, F93 2.06, F90 2.06", "F115": "Sc30 1.91, Si121 2.28", "Si121": "Cl123 2.02, Cl124 2.04, Cl125 2.09, Cl122 2.10, F115 2.28", "Cl125": "Si121 2.09, Sc23 2.92"}, "bader_charges_e": {"Sc23": 2.27, "Sc30": 2.28, "F115": -0.76, "Si121": 3.01, "Cl125": -0.74}, "gap_eV": {"r²SCAN+rVV10": 4.56, "HSE06-D3(BJ)": 5.87}, "dipole_e_Å": 0.23, "other_bonds_since_the_reactants": "Sc29–Cl122 formed"}, {"state": "intermediate 1", "is": "a minimum", "energy_eV": -0.52, "lengths_Å": {"Cl125–Sc23": 2.73, "Si121–F115": 1.77, "Si121–Cl125": 2.19, "F115–Sc30": 2.04}, "other_bonds_since_the_reactants": "Sc29–Cl122 formed"}, {"state": "intermediate 2", "is": "a minimum", "energy_eV": -0.58, "lengths_Å": {"Cl125–Sc23": 2.69, "Si121–F115": 1.69, "Si121–Cl125": 2.27, "F115–Sc30": 2.1}, "other_bonds_since_the_reactants": "Sc29–Cl122 formed"}, {"state": "saddle 2", "is": "a saddle", "energy_eV": -0.5, "lengths_Å": {"Cl125–Sc23": 2.52, "Si121–F115": 1.65, "Si121–Cl125": 2.69, "F115–Sc30": 2.12}, "angles_deg": {"Si121–Cl125–Sc23": 114, "Cl125–Si121–F115": 74, "Sc30–F115–Si121": 156}, "imaginary_wavenumber_per_cm": 126, "bonded_neighbours_Å": {"Sc23": "F98 2.01, F99 2.02, F70 2.02, F97 2.03, F92 2.09, Cl125 2.52", "Sc30": "F90 1.97, F92 1.98, F110 2.01, F93 2.02, F106 2.04, F115 2.12", "F115": "Si121 1.65, Sc30 2.12", "Si121": "F115 1.65, Cl123 2.00, Cl124 2.01, Cl122 2.15, Cl125 2.69", "Cl125": "Sc23 2.52, Si121 2.69"}, "bader_charges_e": {"Sc23": 2.25, "Sc30": 2.29, "F115": -0.88, "Si121": 3.05, "Cl125": -0.68}, "gap_eV": {"r²SCAN+rVV10": 4.29, "HSE06-D3(BJ)": 5.59}, "dipole_e_Å": 0.36, "other_bonds_since_the_reactants": "Sc29–Cl122 formed"}, {"state": "the path's end", "is": "a minimum", "energy_eV": -0.87, "lengths_Å": {"Cl125–Sc23": 2.35, "Si121–F115": 1.63, "Si121–Cl125": 3.94, "F115–Sc30": 2.23}, "bonded_neighbours_Å": {"Sc23": "F98 2.02, F99 2.04, F97 2.04, F70 2.07, F92 2.12, Cl125 2.35", "Sc30": "F92 1.95, F90 1.97, F93 2.02, F110 2.02, F106 2.04, F115 2.23", "F115": "Si121 1.63, Sc30 2.23", "Si121": "F115 1.63, Cl124 1.97, Cl123 1.99, Cl122 2.04", "Cl125": "Sc23 2.35"}, "bader_charges_e": {"Sc23": 2.22, "Sc30": 2.29, "F115": -0.87, "Si121": 3.12, "Cl125": -0.7}, "gap_eV": {"r²SCAN+rVV10": 3.71, "HSE06-D3(BJ)": 4.97}, "dipole_e_Å": 0.58, "other_bonds_since_the_reactants": "Sc29–Cl122 formed"}, {"state": "the surface after the step", "is": "a minimum", "lengths_Å": {"Cl125–Sc23": 2.66}, "bonded_neighbours_Å": {"Sc23": "F70 1.98, F97 2.00, F99 2.00, F98 2.05, F92 2.08, Cl125 2.66", "Sc30": "F92 2.02, F90 2.03, F93 2.03, F110 2.03, F106 2.11, Cl125 2.51", "Cl125": "Sc30 2.51, Sc23 2.66"}, "bader_charges_e": {"Sc23": 2.26, "Sc30": 2.25, "Cl125": -0.7}, "gap_eV": {"r²SCAN+rVV10": 4.97, "HSE06-D3(BJ)": 6.31}, "band_edges_from_the_vacuum_eV": {"r²SCAN+rVV10": {"highest_filled": -8.89, "lowest_empty": -3.92}, "HSE06-D3(BJ)": {"highest_filled": -9.6, "lowest_empty": -3.29}}, "dipole_e_Å": 0.19, "other_bonds_since_the_reactants": "Sc30–Cl125 formed"}, {"state": "the leaving gas", "is": "a molecule of SiCl₃F", "lengths_Å": {"Si121–F115": 1.57}, "bonded_neighbours_Å": {"F115": "Si121 1.57", "Si121": "F115 1.57, Cl122 2.01, Cl124 2.01, Cl123 2.01"}, "bader_charges_e": {"F115": -0.86, "Si121": 3.14}, "homo_lumo_gap_eV": {"r²SCAN+rVV10": 7.47, "HSE06-D3(BJ)": 8.19}}]}, "structures": {"about": "Positions in Å of the reacting groups and the atoms that hold them, with the vacuum along +z. The minima and saddles are r²SCAN+rVV10's. The slab is periodic in its plane, so two bonded atoms may be printed a cell apart.", "the path's start": "Sc23 8.90 1.28 15.91; Sc29 13.99 3.80 15.95; Sc30 12.73 -0.01 16.35; F70 8.83 1.44 13.99; F90 12.72 -0.21 14.22; F92 10.75 0.62 16.18; F93 12.08 -1.98 16.34; F97 9.54 3.12 16.30; F98 7.06 1.87 16.36; F99 8.29 -0.61 16.06; F106 14.68 -0.67 16.23; F110 13.34 1.91 15.96; F115 12.79 0.16 18.18; Si121 12.95 3.87 19.85; Cl122 14.53 3.31 18.62; Cl123 13.52 3.43 21.72; Cl124 12.70 5.85 19.62; Cl125 11.32 2.81 19.34", "saddle 1": "Sc23 8.95 1.28 15.94; Sc29 13.97 3.78 15.94; Sc30 12.72 0.00 16.18; F70 8.72 1.29 14.01; F90 12.91 -0.36 14.16; F92 10.83 0.58 15.74; F93 12.08 -1.95 16.38; F97 9.55 3.17 16.00; F98 7.08 1.88 16.30; F99 8.33 -0.59 16.23; F106 14.66 -0.67 16.39; F110 13.40 1.86 15.73; F115 12.45 0.57 17.98; Si121 11.74 2.02 19.60; Cl122 13.20 3.18 18.66; Cl123 12.48 0.53 20.74; Cl124 11.07 3.38 20.96; Cl125 9.92 1.55 18.67", "saddle 2": "Sc23 8.96 1.23 16.07; Sc29 13.99 3.77 15.98; Sc30 12.73 -0.05 15.98; F70 8.80 1.44 14.06; F90 13.01 -0.48 14.08; F92 10.89 0.58 15.60; F93 12.08 -1.92 16.36; F97 9.58 3.15 16.26; F98 7.06 1.85 16.32; F99 8.30 -0.67 15.92; F106 14.63 -0.65 16.39; F110 13.38 1.83 15.71; F115 12.39 0.68 17.94; Si121 12.06 1.83 19.08; Cl122 13.95 2.78 18.67; Cl123 12.26 0.85 20.82; Cl124 10.97 3.51 19.23; Cl125 9.68 0.76 18.43", "the path's end": "Sc23 8.92 1.20 16.08; Sc29 14.01 3.82 15.91; Sc30 12.72 -0.03 16.07; F70 8.83 1.44 14.03; F90 13.02 -0.36 14.16; F92 10.91 0.60 15.70; F93 12.09 -1.92 16.40; F97 9.59 3.12 16.20; F98 7.02 1.88 16.24; F99 8.24 -0.69 15.70; F106 14.63 -0.63 16.45; F110 13.39 1.87 15.90; F115 12.61 0.68 18.19; Si121 12.91 1.79 19.34; Cl122 14.59 2.74 18.68; Cl123 13.31 0.75 20.99; Cl124 11.42 3.07 19.48; Cl125 9.29 0.61 18.33", "the deeper bound state": "Sc23 9.10 1.18 15.91; Sc25 6.40 6.32 15.90; Sc30 12.55 0.04 16.07; F70 8.67 1.42 13.99; F90 13.14 -0.23 14.16; F92 10.90 0.59 15.05; F93 12.06 -1.92 16.24; F97 9.66 3.08 16.13; F98 7.18 1.80 16.31; F99 8.38 -0.68 16.01; F106 14.54 -0.60 16.44; F110 13.35 1.91 16.16; F115 6.60 5.82 18.03; Si121 6.66 5.84 19.66; Cl122 7.52 4.14 20.24; Cl123 4.75 6.00 20.23; Cl124 7.73 7.47 20.11; Cl125 10.84 0.60 17.84"}, "run_times": ["search for a molecule's low forms with the learned potential OrbMol-v2, 2 runs (5 atoms): 13 to 18 s each on 8 vCPUs (AMD EPYC).", "search for the step's paths with the learned potential PET-MAD and D3(BJ) (125 atoms): 6,768 s on 16 vCPUs (AMD EPYC).", "r²SCAN+rVV10 relaxation, with the learned potential PET-MAD choosing the steps, 13 runs (120 to 125 atoms): 54 to 183 s each on 16 vCPUs (AMD EPYC, Intel Xeon).", "r²SCAN+rVV10 single point, with a search for lower electronic states, 19 runs (120 to 125 atoms): 88 to 621 s each on 16 vCPUs (AMD EPYC, AMD EPYC 9755, Intel Xeon).", "r²SCAN+rVV10 relaxation of a molecule in the DFT code, with the learned potential PET-MAD choosing the steps, 3 runs (5 atoms): 16 to 21 s each on 8 vCPUs (AMD EPYC).", "r²SCAN+rVV10 single point of a molecule in the DFT code, with a search for lower electronic states, 5 runs (5 atoms): 22 to 35 s each on 8 vCPUs (AMD EPYC, AMD EPYC 9755).", "r²SCAN+rVV10 search for saddles and their ends in the DFT code, with the learned potential PET-MAD choosing the steps (125 atoms): 3,460 s on 16 vCPUs (Intel Xeon).", "rev-vdW-DF2 single point of a molecule in the DFT code, with a search for lower electronic states, 4 runs (5 atoms): 15 to 26 s each on 8 vCPUs (AMD EPYC).", "RPBE single point of a molecule in the DFT code, with a search for lower electronic states, 4 runs (5 atoms): 8 to 12 s each on 8 vCPUs (AMD EPYC).", "HSE06-D3(BJ) single point of a molecule in the DFT code, with a search for lower electronic states, 4 runs (5 atoms): 16 to 28 s each on 8 vCPUs (AMD EPYC).", "ωB97M-V single point of a molecule in the DFT code, with a search for lower electronic states, 4 runs (5 atoms): 55 to 99 s each on 8 vCPUs (AMD EPYC).", "rev-vdW-DF2 single point, with a search for lower electronic states, 4 runs (120 to 125 atoms): 55 to 143 s each on 16 vCPUs (AMD EPYC, Intel Xeon).", "RPBE single point, with a search for lower electronic states, 4 runs (120 to 125 atoms): 38 to 163 s each on 16 vCPUs (AMD EPYC, Intel Xeon, Intel Xeon Platinum 8259CL).", "HSE06-D3(BJ) single point, with a search for lower electronic states, 2 runs (120 to 125 atoms): 437 to 895 s each on 16 vCPUs (AMD EPYC, Intel Xeon).", "ωB97M-V single point, with a search for lower electronic states, 2 runs (120 to 125 atoms): 2,180 to 2,222 s each on 16 vCPUs (Intel Xeon).", "rev-vdW-DF2 single points on 5 structures in the DFT code, with a search for lower electronic states (125 atoms): 489 s on 16 vCPUs (AMD EPYC 9755).", "RPBE single points on 5 structures in the DFT code, with a search for lower electronic states (125 atoms): 324 s on 16 vCPUs (Intel Xeon).", "HSE06-D3(BJ) single points on 5 structures in the DFT code, with a search for lower electronic states (125 atoms): 92 s on one H100.", "ωB97M-V single points on 5 structures in the DFT code, with a search for lower electronic states (125 atoms): 267 s on one H100.", "r²SCAN+rVV10 force constants by finite differences in the DFT code, 6 runs (120 to 125 atoms): 921 to 2,370 s each on 16 vCPUs (AMD EPYC, AMD EPYC 9755, Intel Xeon).", "r²SCAN+rVV10 force constants by finite differences in the DFT code, 2 runs (5 atoms): 74 to 116 s each on 8 vCPUs (AMD EPYC).", "search for bound states with the learned potential PET-MAD and D3(BJ) (125 atoms): 317 s on 16 vCPUs (AMD EPYC).", "HSE06-D3(BJ) single point, with a search for lower electronic states (120 atoms): 24 s on one H100.", "ωB97M-V single point, with a search for lower electronic states, 2 runs (120 atoms): 54 to 58 s each on one H200.", "search for low forms with the learned potential PET-MAD and D3(BJ) (120 atoms): 970 s on 16 vCPUs (AMD EPYC).", "HSE06-D3(BJ) single point, with a search for lower electronic states (120 atoms): 16 s on one H200.", "r²SCAN+rVV10 relaxation of a molecule in the DFT code, with the learned potential OrbMol-v2 choosing the steps, 2 runs (5 atoms): 16 to 17 s each on 16 vCPUs (AMD EPYC)."]}